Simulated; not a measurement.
{"formula": "Cu2ZnSnSe3S", "space_group": "P1", "property": "point defect", "of": {"defect": "N on S's site"}, "method": {"name": "DD-RSH-CAM supercell at one k-point, with the atoms held where r²SCAN left them after a search in PBEsol, and corrected for its size", "program": "VASP 6.6.1, with our DFT code for the band gap and the permittivities, and pydefect 0.10.1 for the correction", "known_error": "Four deep acceptors' levels were 0.4 to 1.2 eV deeper than measured."}, "notes": ["Only the nearest neighbours are listed, so longer bonds may be left out.", "The remaining notes are on the crystal's structure and ground state.", "r²SCAN puts Cu's and Ag's filled d levels too high, so such a compound's gap is typically 0.6 to 1.1 eV too narrow, and can close."], "caution": "Some of these results are doubtful; see the notes after them.", "structure": {"cell": {"a": 5.625, "b": 5.627, "c": 6.872, "alpha": 114.05, "beta": 113.9, "gamma": 90.16}, "sites": [["Cu", "1a", 0, 0, 0], ["Cu", "1a", 0.2953, 0.7635, 0.5282], ["Zn", "1a", 0.5277, 0.4827, 0.0084], ["Sn", "1a", 0.7702, 0.2402, 0.5157], ["Se", "1a", 0.1623, 0.6411, 0.7755], ["Se", "1a", 0.3739, 0.373, 0.2542], ["Se", "1a", 0.9134, 0.8537, 0.2547], ["S", "1a", 0.6448, 0.1129, 0.7714]], "relaxed_in": "r²SCAN", "starting_structure": "a calculated one from the Materials Project"}, "values": {"host_band_gap_eV": 1.21, "stable_charges": [0, -1], "transition_levels": [{"charges": "0/-1", "above_valence_band_eV": 0.74, "below_conduction_band_eV": 0.46}]}, "ground_state": {"method": "r²SCAN", "program": "our DFT code", "energy_above_hull_meV_per_atom": 16, "magnetic_order": "none"}, "notes_on_the_results": {"notes": ["Those differ slightly, which adds to the error of any difference between the runs, and can by itself fail a check.", "Charges from +1 to −1 were calculated, in a supercell of 48 atoms whose images lie 10.5 Å apart. There, at one mean-value k-point, away from Γ, VASP relaxed ten defect structures with PBEsol, and then, with r²SCAN, the best at each charge that the defect held. A relaxation stops, often at its first step in the second functional, once it is predicted to gain under 4 meV more in the first or 8 meV in the second, and that gain is counted. One that runs out of steps may have up to 50 meV left. The size correction (after Kumagai and Oba) uses a static permittivity of 12.4 to 13.3 by axis, from our DFT code's perturbation theory with r²SCAN. That functional gives this crystal a direct gap of only 0.19 eV, so the permittivity is a rough one, from a coarse k-mesh that avoids the points of high symmetry.", "VASP then ran DD-RSH-CAM on two of the defect's structures and on the perfect cell, with the atoms held. Those are the states that were stable in r²SCAN or might become so, and the hybrid hasn't tested any other charge. The valence-band top is the perfect cell's highest level, moved by r²SCAN's step from its k-point to the true top, and the gap of 1.2 eV is DD-RSH-CAM's by our DFT code. These values leave out spin–orbit coupling, which narrows the ground state's gap by 0.02 eV. DD-RSH-CAM's share of exact exchange falls from 100% at short range to 8% at long range, which is the inverse of the crystal's electronic permittivity, and is half way between at 0.4 Å. In our tests DD-RSH-CAM gives Cu₂O its measured gap, but makes those of CuCl, CuBr and CuI 0.5 to 0.8 eV too wide.", "As the Fermi level rises through the gap, the defect's charge goes from 0 to −1. (0/−1) lies 0.74 eV above the valence-band top and 0.46 eV below the conduction-band bottom. No positive state was found to be stable in the gap.", "Counting from the valence-band top, the study from r²SCAN's energies, in HSE06's gap of 0.9 eV, has (0/−1) shallow, about 0.033 eV from the valence-band top by a hydrogen-like model.", "At a charge of −1, it has 2 Cu at 1.95 Å, 1 Zn at 1.96 Å and 1 Sn at 2.05 Å, where S had 2 Cu at 2.27 Å, 1 Zn at 2.35 Å and 1 Sn at 2.48 Å. At a charge of 0, with one unpaired electron and 89% of the atoms' spin on one Cu, it has 2 Cu at 1.95 Å, 1 Zn at 1.97 Å and 1 Sn at 2.06 Å, where S had 2 Cu at 2.27 Å, 1 Zn at 2.35 Å and 1 Sn at 2.48 Å.", "At a charge of 0, DD-RSH-CAM leaves a force of 1.3 eV/Å, net of any in the perfect cell, on an atom, so that state might gain up to some tenths of an eV by relaxing."]}, "run_times": {"this_property": ["Our DFT code, r²SCAN DFPT permittivity and Born charges with their ground state (8 atoms, 294 k-points, 990-point k-mesh for the density and further k-points of its own for the field's response): 2.2 min on 16 vCPUs (AMD EPYC 9R45).", "Our DFT code, RPA@r²SCAN dielectric matrix at one q-point with its ground state (8 atoms, 4 k-points, 742 empty bands, 150 eV screening cutoff): 30 s on 16 vCPUs (Intel Xeon).", "Our DFT code, DD-RSH-CAM single point (8 atoms, 100 k-points): 2.7 min on 16 vCPUs (AMD EPYC).", "Our DFT code, DD-RSH-CAM's screened stand-in single point with band energies (8 atoms, 100 k-points, bands at 2 k-points): 2.6 min on 16 vCPUs (AMD EPYC).", "Our DFT code, r²SCAN single point (8 atoms, 4×4×4 k-mesh): 30 s on 4 vCPUs (Intel Xeon Platinum 8124M).", "Our DFT code, HSE06 single point with band energies, 2 runs (8 atoms, 100 k-points): 83 s (bands at 2 k-points) and 3.5 min (bands at 7 k-points) on 16 vCPUs.", "Our DFT code, HSE06 single point (8 atoms, 100 k-points): 2.8 min on 16 vCPUs (AMD EPYC).", "Our DFT code, r²SCAN single point with band energies (8 atoms, 5×5×5 k-mesh, bands at 4 k-points): 17 s on 4 vCPUs (Intel Xeon 6975P-C).", "Our DFT code, r²SCAN DFPT permittivity and Born charges with their ground state (8 atoms, 4×4×4 k-mesh): 10 min on 4 vCPUs (AMD EPYC 9R45).", "Our DFT code, r²SCAN DFPT Γ-point phonons with their ground state (8 atoms, 4×4×4 k-mesh): 4.3 min on 4 vCPUs (Intel Xeon 6975P-C).", "pydefect, finite-size charge corrections, 10 runs: 2 to 3 s each on 4 vCPUs, summing to 22 s.", "Its runs, timed or not, include those on the perfect crystal, and the semilocal search for the defect's structures."]}}